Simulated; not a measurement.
{"formula": "RbHg2F", "space_group": "Cmcm", "property": "Bader charges", "method": {"name": "r²SCAN+rVV10, with Bader's analysis of the density", "program": "our DFT code", "known_error": "In our tests on over 100 crystals, our DFT code's and VASP's mean charges of an element differed by 0.01 e in the median, and by about 0.3 e at most, in perchlorates, where our DFT code's match a calculation with all the electrons."}, "notes": ["A Bader charge is not an oxidation state: in a salt it's usually smaller, and in an alloy it also counts how the atoms share the space.", "Our own script averages the atoms' charges, and gives any maximum of the density on a bond between two like atoms of a non-metal or metalloid to those atoms.", "The values leave out spin–orbit coupling."], "caution": "The crystal's structure or ground state is in some doubt; see the notes after the results.", "structure": {"cell": {"a": 3.84, "b": 30.087, "c": 3.832}, "sites": [["Rb", "4c", 0, 0.2034, 0.25], ["Hg", "4c", 0, 0.5985, 0.25], ["Hg", "4c", 0, 0.9583, 0.25], ["F", "4c", 0, 0.2955, 0.25]], "relaxed_in": "r²SCAN+rVV10", "starting_structure": "a calculated one from the Alexandria database"}, "values": {"mean_charges_e": {"Rb": 0.86, "Hg": 0.01, "F": -0.88}, "mean_basin_volumes_Å3": {"Rb": 25.4, "Hg": 33.4, "F": 18.0}}, "ground_state": {"method": "r²SCAN+rVV10", "program": "our DFT code", "energy_above_hull_meV_per_atom": 132, "magnetic_order": "none"}, "notes_on_the_results": {"notes": ["The remaining notes are on the crystal's structure and ground state.", "The crystal's strongest bonds, judged by their lengths, formed layers before its relaxation, and now form a three-dimensional network.", "In r²SCAN+rVV10, a gap as narrow as this crystal's is often half the real one, or less."]}, "run_times": {"this_property": ["Our DFT code, r²SCAN+rVV10 single point with Bader charges (8 atoms, 192 k-points): 36 s on 4 vCPUs (Intel Xeon)."]}}